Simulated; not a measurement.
{"formula": "Mn2CoPt8", "space_group": "C2/m", "property": "plasma frequency and Fermi velocity", "method": {"name": "r²SCAN", "program": "The DFT code and BoltzTraP2 26.3.1", "known_error": "In our tests on 28 metals, its plasma frequencies missed the measured ones by 13% in the median and were mostly too high, most of all in the magnets Fe and FeSn, at 1.7 and 2.6 times the measured."}, "notes": ["BoltzTraP2 interpolated the bands from 2740 irreducible k-points. The sums over the Fermi surface are at 300 K, without spin–orbit coupling. The plasma frequency is Drude's, unscreened. All electrons are taken to have one mean free path λ, which isn't calculated. Correlations that make electrons heavier are left out.", "These are the figures of the magnetic order that is given, and can change much with that order.", "The remaining notes are on the crystal's structure and ground state.", "r²SCAN puts the magnetic metals Cr, Fe and Co too low in energy beside many of their compounds, so one that has been made can seem unstable, most of all where that element is among its competing phases.", "r²SCAN can give a metal moments that are too large, or that the real one lacks, and can choose the wrong order."], "caution": "The crystal's structure or ground state is in some doubt; see the notes after the results.", "values": {"plasma_frequency_eV": 2.98, "rms_fermi_velocity_1e5_m_per_s": 2.63, "resistivity_times_mean_free_path_1e-16_ohm_m2": 17.5, "lowest_plasma_frequency_eV": 2.81, "highest_plasma_frequency_eV": 3.15, "resistivity_times_mean_free_path_along_best_axis_1e-16_ohm_m2": 16.0, "resistivity_times_mean_free_path_along_worst_axis_1e-16_ohm_m2": 19.9, "spin_polarisation_of_current_percent": 5}, "structure": {"cell": {"a": 13.999, "b": 3.924, "c": 6.165, "beta": 105.59}, "sites": [["Mn", "4i", 0.2744, 0, 0.3578], ["Co", "2a", 0, 0, 0], ["Pt", "4i", 0.0944, 0, 0.4495], ["Pt", "4i", 0.1793, 0, 0.9154], ["Pt", "4i", 0.3612, 0, 0.8111], ["Pt", "4i", 0.4537, 0, 0.2728]], "relaxed_in": "r²SCAN", "starting_structure": "a calculated one from the Alexandria database"}, "ground_state": {"method": "r²SCAN", "program": "dft", "energy_above_hull_meV_per_atom": 78, "magnetic_order": "ferrimagnetic", "kind_of_order_is_decided_in_this_method": false}, "notes_on_the_results": {"notes": ["The plasma frequency is 3.15 eV at 4° from [10−1], 2.96 along b and 2.81 at 24° from the normal to the ab plane, with a root mean square of 2.98.", "The resistivity times λ is 16.0 × 10⁻¹⁶ Ω m² along b, 17.1 at 2° from [10−1] and 19.9 at 23° from the normal to the ab plane, with a harmonic mean of 17.5.", "The mean plasma frequency is 2.16 eV for the majority spin and 2.05 eV for the minority spin, which add in squares. In these sums the two spins have 0.34 and 0.39 states per eV and atom, with root-mean-square velocities of 2.81 and 2.48 × 10⁵ m/s. With one relaxation time, the current's spin polarisation is 5%, in favour of the majority spin.", "The remaining notes are on the crystal's structure and ground state.", "The magnetic order is undecided, since most of the net moment is that of Co spins, alone or in chains or layers, on which the other spins' couplings largely cancel, and no order was obtained that differs only in that these alternate.", "In its magnetic order, a distortion shifts atoms by up to 0.01 Å, which is averaged out in the structure that is given."]}, "run_times": {"this_property": ["r²SCAN single point with band energies, 14 runs (11 atoms, 588 k-points, spin-polarised): from 73 s (bands at 316 k-points) to 2.9 min (bands at 320 k-points) on 16 vCPUs, summing to 31 min.", "BoltzTraP2, band interpolation and Boltzmann transport, 4 runs (11 atoms, 15 bands): from 4 s (128 irreducible k-points) to 37 s (2,740 irreducible k-points) on 4 vCPUs, summing to 52 s.", "Together these used 8.3 vCPU-hours."]}}